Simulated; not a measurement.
{"formula": "Na2BaPbBr6", "space_group": "R3", "property": "refractive index and optical absorption", "method": {"name": "r²SCAN with spin–orbit coupling, by independent particles, with the shift that would give HSE06's gap without the coupling, and without excitons, local fields or phonons", "program": "dft", "known_error": "In our tests it missed 15 measured gaps of compounds of Tl, Pb or Bi by 0.4 eV on average, mostly too low, and eight refractive indices were 4% too high."}, "notes": ["Each transition is smeared by 0.1 eV, which limits how well an onset is placed.", "In our tests on five halides of Tl or Pb, HSE06's gap with the coupling was 0.4 to 1.0 eV narrower than the measured one.", "The remaining notes are on the crystal's structure and ground state.", "Without spin–orbit coupling, the gap in r²SCAN+rVV10 of a halide of Tl or Pb is typically about 10% too narrow.", "With spin–orbit coupling a gap in r²SCAN+rVV10 is usually too narrow, so it needn't be nearer the real one than the gap without."], "values": {"refractive_index_at_long_wavelengths": 1.88, "electronic_permittivity": 3.53, "refractive_index_at_589_nm": 1.95, "refractive_index_at_589_nm_by_polarisation": {"across c": 1.96, "along c": 1.92}, "birefringence_at_long_wavelengths": 0.029, "birefringence_at_589_nm": 0.034, "abbe_number": 17, "onset_of_direct_absorption_at_1_per_μm_eV": 4.01, "onset_above_band_gap_eV": 0.06, "onset_of_direct_absorption_at_10_per_μm_eV": 4.01, "direct_absorption_at_589_nm_per_μm": 0, "efficiency_of_an_ideal_solar_cell_0.5_μm_thick_by_direct_absorption_percent": 0.0}, "structure": {"cell": {"a": 7.643, "c": 19.877}, "sites": [["Na", "3a", 0, 0, 0], ["Na", "3a", 0, 0, 0.493], ["Ba", "3a", 0, 0, 0.2055], ["Pb", "3a", 0, 0, 0.6949], ["Br", "9b", 0.024, 0.3178, 0.0905], ["Br", "9b", 0.0182, 0.6167, 0.2588]], "relaxed_in": "r²SCAN+rVV10", "starting_structure": "a calculated one from the Alexandria database"}, "ground_state": {"method": "r²SCAN+rVV10", "program": "dft", "energy_above_hull_meV_per_atom": 57, "magnetic_order": "none"}, "notes_on_the_results": {"notes": ["Every transition is moved up by 0.48 eV, which without the coupling would make the least direct gap 4.81 eV, as in HSE06. The coupling narrows r²SCAN's least direct gap by 0.81 eV, to 3.53 eV, which the shift makes 4.01 eV. It narrows r²SCAN's band gap by 0.75 eV, and the same change turns the 4.70 eV in HSE06 into 3.95 eV.", "Up to 11 eV, the mean ε₂, smoothed by 0.1 eV, has 6 peaks, of which the lowest in energy and the most prominent are 3.2 at 4.2 eV, 3.2 at 5.5 eV, 4.4 at 6.5 eV and 3.5 at 8.7 eV.", "Without the coupling, by the same functional and shift, absorption would reach 1 per μm at 4.81 eV, which is 0.11 eV above its band gap of 4.70 eV; the index at 589 nm would be 1.91; the Abbe number would be 22.2; a film's efficiency would be 0.0%."]}, "run_times": {"this_property": ["r²SCAN single point, 2 runs (10 atoms): 11 s (3×3×3 k-mesh) and 37 s (5×5×5 k-mesh) on 4 vCPUs (Intel Xeon).", "r²SCAN single point with band energies, 2 runs (10 atoms, 3×3×3 k-mesh): 24 s (bands at 18 k-points) and 45 s (bands at 52 k-points) on 4 vCPUs (Intel Xeon).", "HSE06 single point with band energies (10 atoms, 16 k-points, bands at 3 k-points): 39 s on 16 vCPUs (Intel Xeon).", "r²SCAN+SOC single point with band energies (10 atoms, 3×3×3 k-mesh, with a search for the band edges over many further k-points): 12 s on 16 vCPUs (Intel Xeon).", "r²SCAN+SOC single point with independent-particle optics (10 atoms, 4×4×4 k-mesh, 12×12×12 k-mesh for the optics, 210 bands): 11 min on 16 vCPUs (Intel Xeon).", "r²SCAN single point with independent-particle optics (10 atoms, 4×4×4 k-mesh, 12×12×12 k-mesh for the optics, 105 bands): 1.9 min on 16 vCPUs (Intel Xeon).", "r²SCAN single point with independent-particle optics (10 atoms, 4×4×4 k-mesh, 105 bands, k·p interpolation between the k-points): 77 s on 4 vCPUs (Intel Xeon).", "Together these used 3.8 vCPU-hours."]}}